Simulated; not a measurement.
{"property": "formation energy and charge levels of a defect in a 2D semiconductor or insulator", "host": "monolayer phosphorene (black phosphorus)", "formula": "P", "defect": "an adatom of Ta", "symbol": "Ta_ad", "series": ["Adatoms on monolayer phosphorene, with what is put in changing", "Monolayers with Ta as an adatom, with the host changing"], "method": "Plane-wave PAW DFT in our DFT code, on a free-standing monolayer that repeats only in its plane, with no symmetry and no vibrations. r²SCAN+rVV10 made 118 rough relaxations in a cell of 48 sites at one k-point, from different sites, remade bonds, random moves and net spins, and from the lowest neutral shapes among 120 relaxations in a learned potential. The search had no starts from the learned potential PET-MAD. In 3,051 other cases its starts gave a neutral form over 0.1 eV (4% of a typical gap) below the other first starts' in 1.0%, and such a form of another defect in 2.4%. That test covered only neutral states. r²SCAN+rVV10 relaxed the lowest few at each charge in the main cell of 144 sites at Γ, and HSE06, which has no dispersion here, relaxed the lowest few of those, and each charge's shape at the next. r²SCAN+rVV10 also tried HSE06's lowest. rev-vdW-DF2 relaxed only r²SCAN+rVV10's lowest, or failing that HSE06's. Each of these three functionals has its own lattice, which is held. Forces were brought under 0.025 eV/Å. The charges from −2 to +2 were tried. The screened hybrid is a single point on HSE06's structure. It is r²SCAN with a share of exact exchange that follows the sheet's calculated screening, from 7% at short range to 100% at long range. Spin–orbit coupling is only in the values that name it, which are single points with any moment along the normal. Each listed charge's lowest state in the main cell was tested by our DFT code's search for lower electronic states. A charged cell is corrected to a lone defect by our own form of the dielectric-slab correction (after Komsa and others, Phys. Rev. X 4, 031044), with r²SCAN+rVV10's static polarisabilities and the far atoms' potentials.", "lab_check_and_known_error": "This kind missed its lab check for levels, sites and ionisation energies, and passed it for the type of doping. The levels were measured by tunnelling in Mo and W dichalcogenides on substrates, while these sheets are free, and are themselves uncertain by 0.1 to 0.35 eV. With spin–orbit shifts added, HSE06's one-electron levels missed 21 measured depths by 0.30 eV on average (14% of the gap, against a mark of 10%), mostly by being shallower, and ordered 87% of clearly different pairs rightly. Its charge transition levels missed 12 by 0.29 eV (15%), the screened hybrid's by 0.27 (14%), and both ordered only 55% rightly. HSE06 had the measured type of doping in 24 of 26 cases, and the site, shape or spin in 10 of 14, some of them measured on thicker crystals, and two hosts' ionisation energies missed by 3% on average. Before doubtful measurements were set aside those were 25 of 29, 10 of 15 and, for three hosts, 6%. No formation energy was checked against a measurement. In r²SCAN+rVV10, and mostly in Mo and W dichalcogenides, a cell about twice as large moved formation energies and levels by 0.02 eV on average (under 1% of the mean energy or gap), though a shallow carrier's can move by 0.2. In that functional VASP repeated 49 formation energies to 0.02 eV on average (0.7% of their mean size), and 99 levels to under 0.01 eV (0.3% of the gap). In 59 cases from across this kind, a search with three times the starts found an HSE06 state that was over 0.1 eV lower (4% of a typical gap) at 10 of 195 charges, by up to 0.85 eV, though at none in a Mo or W dichalcogenide.", "definitions": "A defect counts as named while its guests stay near their sites and no other atom leaves its own by most of a bond. Other defects of the same atoms, such as swaps, weren't searched in full. Charge transition levels are thermodynamic, between the lowest shapes and spins found at each charge, and include the weakly screened energy of charging a sheet in vacuum. Of the band gaps, only the screened hybrid's and G₀W₀'s have that energy too, so a level just beyond another method's edge (a negative depth) can be inside a free sheet's gap. The screened hybrid's depths can be a few tenths of an eV too large, as its gap is mostly wider than G₀W₀'s and lacks spin–orbit coupling. A substrate or a dielectric would narrow the gap, and make donors and acceptors shallower. A carrier spreads over the cell if its mean weight on the outer half of the atoms is over 60% of that on all. A charge that is only such a carrier isn't counted, and a method that doesn't hold a charge has no value for its levels. A defect that is positive at mid-gap acts as a donor, and one that is negative as an acceptor, while a neutral one may still be a deep trap. There two charges are given where a level lies within 0.1 eV, and a neutral defect's spread carrier counts as given up. The screening length is 2π times the in-plane polarisability. One-electron levels are Kohn–Sham eigenvalues above that method's valence band, aligned by the far atoms with no charge correction. They're among the ten bands on either side of the last filled one, less those that spread over the cell. Without spin or spin–orbit coupling each holds two electrons. HSE06's solid reservoirs have r²SCAN+rVV10's cells, which are scaled to its own minimum unless they hold layers, chains or molecules. In a limit that is rich in one of the host's elements, the monolayer sets the other's, and no further compound is considered. A method in which the monolayer is unstable against its elements has no such limits. Heights count from the bent sheet, and nearest atoms are in Å from the defect's middle, with z along the normal. Moments are Hirshfeld's. A small v is a vacancy.", "notes": ["In HSE06 and r²SCAN+rVV10 neutral Ta_ad is metastable, since the same atoms are lower as another defect, which is described at the end. No barrier between them was calculated, and no other neutral value is of that form.", "Ta_ad(-1) bends or strains the whole cell, so its energy depends on the cell's size.", "At the charge +2, HSE06 didn't hold a further hole at the defect.", "In r²SCAN+rVV10 the level to the charge -2 lies well inside the conduction band, and isn't listed."], "host_values": {"lattice_constants_Å": {"HSE06": [3.284, 4.583], "r²SCAN+rVV10": [3.288, 4.587], "rev-vdW-DF2": [3.309, 4.541]}, "bonds_in_HSE06_Å": {"P–P": [2.2, 2.23]}, "band_gap_eV": {"HSE06": 1.6, "screened hybrid": 2.15, "r²SCAN+rVV10": 1.03, "rev-vdW-DF2": 0.78, "r²SCAN+rVV10 with spin–orbit coupling": 1.03, "G₀W₀ from r²SCAN, on HSE06's structure": 2.18}, "valence_band_from_the_vacuum_eV": {"HSE06": -5.46, "screened hybrid": -5.76, "r²SCAN+rVV10": -5.2, "rev-vdW-DF2": -5.16, "r²SCAN+rVV10 with spin–orbit coupling": -5.2}, "static_screening_length_in_r²SCAN+rVV10_Å": 32.4}, "formation_energy_when_neutral_eV": {"caution": "Some of these results are doubtful; see the notes after them.", "from bcc Ta": {"HSE06": 3.81, "r²SCAN+rVV10": 3.87, "rev-vdW-DF2": 3.69}, "notes_on_the_results": {"caution": ["At the charge 0 the same atoms were 2.0 eV lower as another defect, in HSE06, which isn't counted."]}}, "energy_released_as_the_free_neutral_atom_joins_the_sheet_eV": {"HSE06": 3.75, "r²SCAN+rVV10": 4.43, "rev-vdW-DF2": 4.57}, "charge_with_the_Fermi_level_at_mid_gap": {"HSE06": "0", "screened hybrid": "0", "r²SCAN+rVV10": "0", "rev-vdW-DF2": "0"}, "charges_stable_within_the_gap": {"HSE06": [1, 0, -1], "screened hybrid": [1, 0, -1]}, "charge_transition_levels": [{"transition": "(+1/0)", "caution": "Some of these results are doubtful; see the notes after them.", "from_the_vacuum_eV": {"HSE06": -5.08, "screened hybrid": -5.14, "r²SCAN+rVV10": -5.16, "rev-vdW-DF2": -5.3, "r²SCAN+rVV10 with spin–orbit coupling": -5.17}, "above_the_valence_band_eV": {"HSE06": 0.38, "screened hybrid": 0.62, "r²SCAN+rVV10": 0.04, "rev-vdW-DF2": -0.15, "r²SCAN+rVV10 with spin–orbit coupling": 0.03}, "below_the_conduction_band_eV": {"HSE06": 1.22, "screened hybrid": 1.53, "r²SCAN+rVV10": 0.99, "rev-vdW-DF2": 0.93, "r²SCAN+rVV10 with spin–orbit coupling": 1.0}, "notes_on_the_results": {"caution": ["At the charge 0 the same atoms were 2.0 eV lower as another defect, in HSE06, which isn't counted."]}}, {"transition": "(0/-1)", "caution": "Some of these results are doubtful; see the notes after them.", "from_the_vacuum_eV": {"HSE06": -4.11, "screened hybrid": -4.09, "r²SCAN+rVV10": -4.15, "rev-vdW-DF2": -4.46, "r²SCAN+rVV10 with spin–orbit coupling": -4.16}, "above_the_valence_band_eV": {"HSE06": 1.35, "screened hybrid": 1.67, "r²SCAN+rVV10": 1.04, "rev-vdW-DF2": 0.7, "r²SCAN+rVV10 with spin–orbit coupling": 1.03}, "below_the_conduction_band_eV": {"HSE06": 0.25, "screened hybrid": 0.48, "r²SCAN+rVV10": -0.01, "rev-vdW-DF2": 0.09, "r²SCAN+rVV10 with spin–orbit coupling": 0.0}, "notes_on_the_results": {"caution": ["At the charge 0 the same atoms were 2.0 eV lower as another defect, in HSE06, which isn't counted. At the charge -1 the same atoms were 1.8 eV lower as another defect, in r²SCAN+rVV10's rough search, which isn't counted."]}}], "agreement_of_the_methods": "HSE06, r²SCAN+rVV10 and rev-vdW-DF2 agree on the sign of the formation energy from the elements, and span 0.18 eV, or 5% of the largest. HSE06, screened hybrid, r²SCAN+rVV10 and rev-vdW-DF2 agree on its charge at mid-gap. From the vacuum, the 4 functionals' (+1/0) levels span 0.22 eV, or 14% of HSE06's gap. From the vacuum, the 4 functionals' (0/-1) levels span 0.37 eV, or 23% of HSE06's gap.", "states": [{"charge": 1, "method": "HSE06", "net_spin_μB": 2, "structure": "One Ta lies 1.48 Å beyond the sheet's outer plane of atoms, in a hollow, with 4 P at 2.39, 2.42 (×2) and 3.09 Å. The sheet bends by 0.3 Å across the cell.", "largest_moments_μB": ["Ta 1.54", "P 0.08", "P 0.06", "P 0.05", "P 0.05"], "Bader_charges_e": ["Ta +1.05"], "one_electron_levels_in_the_gap_eV": {"HSE06": ["1.11: up, empty, 57% on Ta, 43% on P", "1.43: up, empty, 66% on P, 34% on Ta", "1.46: up, empty, 63% on P, 36% on Ta", "1.05: down, empty, 65% on P, 35% on Ta", "1.13: down, empty, 70% on P, 30% on Ta", "1.56: down, empty, 82% on P, 18% on Ta"], "r²SCAN+rVV10 with spin–orbit coupling": ["0.47: empty", "0.65: empty", "0.70: empty", "0.90: empty", "1.00: empty"]}, "charge_correction_eV": 0.68, "nearest_atoms": ["Ta 0.00 0.00 2.21", "P 0.00 1.79 0.62", "P 1.48 -1.10 0.64", "P -1.48 -1.10 0.64", "P 0.00 -2.72 0.75"], "next_states_found": [{"higher_by_eV": {"HSE06": 0.15}, "net_spin_μB": 2, "structure": "One Ta lies 1.16 Å beyond the sheet's outer plane of atoms, in a hollow, with 4 P at 2.30, 2.43 (×2) and 2.60 Å. Of the host's atoms, these have drawn apart: P–P from 2.20 to 3.18 Å. The sheet bends by 0.3 Å across the cell."}, {"higher_by_eV": {"HSE06": 0.26}, "net_spin_μB": 0, "structure": "One Ta lies 1.12 Å beyond the sheet's outer plane of atoms, in a hollow, with 4 P at 2.27, 2.30 (×2) and 2.75 Å. Of the host's atoms, these have drawn apart: P–P from 2.20 to 3.06 Å (×2). The sheet bends by 0.6 Å across the cell."}]}, {"charge": 0, "method": "HSE06", "net_spin_μB": 1, "structure": "One Ta lies 1.47 Å beyond the sheet's outer plane of atoms, in a hollow, with 4 P at 2.31, 2.38 (×2) and 3.01 Å. The sheet bends by 0.3 Å across the cell.", "largest_moments_μB": ["Ta 0.73"], "Bader_charges_e": ["Ta +0.93"], "one_electron_levels_in_the_gap_eV": {"HSE06": ["0.18: up, filled, 51% on Ta, 49% on P", "0.25: up, filled, 52% on P, 48% on Ta", "0.06: down, filled, 70% on P, 30% on Ta", "0.40: down, filled, 54% on P, 46% on Ta", "1.49: down, empty, 79% on P, 21% on Ta"], "r²SCAN+rVV10 with spin–orbit coupling": ["0.06: filled", "0.21: filled", "0.29: filled", "0.98: empty"]}, "nearest_atoms": ["Ta 0.00 0.00 2.24", "P 0.00 -1.74 0.71", "P 1.50 1.02 0.70", "P -1.50 1.02 0.70", "P 0.00 2.65 0.81"], "next_states_found": [{"higher_by_eV": {"HSE06": 0.04}, "net_spin_μB": 1, "structure": "One P lies 0.95 Å outwards and 0.46 Å sideways from a site of P, with 1 P at 2.29 Å and 1 Ta at 2.32 Å. From it, that site's other neighbours are 2 P at 3.23 Å. One Ta lies 1.14 Å beyond the sheet's outer plane of atoms, in a hollow, with 4 P at 2.30 (×2), 2.32 and 2.76 Å. The sheet bends by 0.7 Å across the cell."}, {"higher_by_eV": {"HSE06": 0.06}, "net_spin_μB": 1, "structure": "One Ta lies 1.23 Å beyond the sheet's outer plane of atoms, in a hollow, with 4 P at 2.24, 2.40, 2.46 and 2.48 Å. Of the host's atoms, these have drawn apart: P–P from 2.20 to 3.14 Å. The sheet bends by 0.5 Å across the cell."}]}, {"charge": -1, "method": "HSE06", "net_spin_μB": 0, "structure": "One P lies 0.99 Å outwards and 0.55 Å sideways from a site of P, with 1 P at 2.25 Å and 1 Ta at 2.36 Å. From it, that site's other neighbours are 2 P at 3.43 Å. One Ta lies 1.11 Å beyond the sheet's outer plane of atoms, in a hollow, with 5 P at 2.28 (×2), 2.36, 2.66 and 3.26 Å. The sheet bends by 0.8 Å across the cell.", "Bader_charges_e": ["P -0.59", "Ta +1.28"], "one_electron_levels_in_the_gap_eV": {"HSE06": ["0.27: filled, 92% on P, 8% on Ta", "0.63: filled, 72% on P, 28% on Ta"], "r²SCAN+rVV10 with spin–orbit coupling": ["0.16 (×2): filled", "0.49 (×2): filled"]}, "charge_correction_eV": 0.57, "nearest_atoms": ["P 0.00 0.97 1.91", "Ta 0.00 -1.38 1.64", "P 0.00 1.22 -0.33", "P 1.75 -1.42 0.17", "P -1.75 -1.42 0.18", "P 0.00 -3.82 0.57", "P 1.72 3.50 1.26", "P -1.72 3.50 1.26", "P 3.29 0.07 0.61", "P -3.29 0.07 0.61", "P 1.56 2.74 -0.81", "P -1.56 2.74 -0.81"], "next_states_found": [{"higher_by_eV": {"HSE06": 0.13}, "net_spin_μB": 0, "structure": "One Ta lies 1.24 Å beyond the sheet's outer plane of atoms, in a hollow, with 4 P at 2.26, 2.34, 2.41 and 2.43 Å. Of the host's atoms, these have drawn apart: P–P from 2.20 to 3.18 Å. The sheet bends by 0.5 Å across the cell."}, {"higher_by_eV": {"HSE06": 0.28}, "net_spin_μB": 0, "structure": "One Ta lies 1.49 Å beyond the sheet's outer plane of atoms, in a hollow, with 4 P at 2.30, 2.34 (×2) and 3.21 Å. The sheet bends by 0.3 Å across the cell."}]}], "lowest_neutral_shapes_of_the_search": [{"method": "r²SCAN+rVV10, roughly, in the small cell", "above_the_lowest_eV": 0.0, "net_spin_μB": 1, "structure": "One P lies 0.80 Å outwards and 0.66 Å sideways from a site of P, with 1 P at 2.27 Å and 1 Ta at 2.31 Å. From it, that site's other neighbours are 2 P at 3.29 Å. One Ta lies 1.14 Å beyond the sheet's outer plane of atoms, in a hollow, with 4 P at 2.30 (×3) and 2.92 Å. The sheet bends by 0.4 Å across the cell."}, {"method": "r²SCAN+rVV10, roughly, in the small cell", "above_the_lowest_eV": 0.07, "net_spin_μB": 1, "structure": "One Ta lies 1.21 Å beyond the sheet's outer plane of atoms, in a hollow, with 4 P at 2.24, 2.39 and 2.48 (×2) Å. Of the host's atoms, these have drawn apart: P–P from 2.21 to 3.11 Å. The sheet bends by 0.3 Å across the cell."}, {"method": "r²SCAN+rVV10, roughly, in the small cell", "above_the_lowest_eV": 0.07, "net_spin_μB": 1, "structure": "One Ta lies 1.46 Å beyond the sheet's outer plane of atoms, in a hollow, with 4 P at 2.32, 2.37 (×2) and 2.99 Å. The sheet bends by 0.2 Å across the cell."}, {"method": "r²SCAN+rVV10, roughly, in the small cell", "above_the_lowest_eV": 0.88, "net_spin_μB": 5, "structure": "One Ta lies 1.45 Å beyond the sheet's outer plane of atoms, in a hollow, with 4 P at 2.46 (×2), 2.49 and 2.66 Å. The sheet bends by 0.2 Å across the cell."}], "the_same_neutral_atoms_as_another_defect": {"lower_by_eV": {"HSE06": 2.02, "r²SCAN+rVV10": 1.97}, "method": "HSE06", "net_spin_μB": 1, "structure": "One P lies 1.21 Å outwards and 0.56 Å sideways from a site of P, with 2 P at 2.17 and 2.20 Å and 1 Ta at 2.47 Å. From it, that site's other neighbours are 1 P at 4.27 Å. One Ta lies 0.48 Å inwards and 1.21 Å sideways from a site of P, with 8 P at 2.39, 2.47, 2.49, 2.54, 2.63, 2.66, 2.92 and 3.18 Å. Of the host's atoms, these have drawn apart: P–P from 2.20 to 3.28 Å. The sheet bends by 0.7 Å across the cell."}, "run_times": ["r²SCAN+rVV10 single point in our DFT code (48 atoms): 12 s on 4 vCPUs (AMD EPYC).", "r²SCAN+rVV10 rough relaxations of the search, up to eight in turn, in our DFT code, 21 runs (49 atoms): 77 to 4,703 s each on 4 vCPUs (AMD EPYC 9755).", "relaxations with a learned potential, and not DFT (49 atoms): 9 s on one shared H100.", "r²SCAN+rVV10 single point in our DFT code, 5 runs (144 to 145 atoms): 32 to 219 s each on 16 vCPUs (AMD EPYC, AMD EPYC 9755).", "r²SCAN+rVV10 relaxation in our DFT code, 23 runs (145 atoms): 212 to 1,497 s each on 16 vCPUs (AMD EPYC 9755).", "HSE06 single point in our DFT code (144 atoms): 13 s on one H200.", "HSE06 relaxation in our DFT code, 16 runs (145 atoms): 13 to 48 s each on one H100.", "r²SCAN+rVV10 search for a lower electronic state in our DFT code, 7 runs (145 atoms): 321 to 1,130 s each on 16 vCPUs (AMD EPYC 9755).", "HSE06 search for a lower electronic state in our DFT code, 6 runs (145 atoms): 33 to 58 s each on one H100.", "screened hybrid single point in our DFT code (144 atoms): 35 s on one H200.", "screened hybrid single point with a search for a lower electronic state in our DFT code, 3 runs (145 atoms): 59 to 134 s each on one H100.", "rev-vdW-DF2 single point in our DFT code (144 atoms): 20 s on 16 vCPUs (AMD EPYC).", "rev-vdW-DF2 relaxation with a search for a lower electronic state in our DFT code, 3 runs (145 atoms): 151 to 379 s each on 16 vCPUs (AMD EPYC 9755).", "r²SCAN+rVV10 spin–orbit single point in our DFT code (144 atoms): 10 s on one H100.", "r²SCAN+rVV10 spin–orbit single point with a search for a lower electronic state in our DFT code, 3 runs (145 atoms): 21 to 47 s each on one H100."]}